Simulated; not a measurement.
{"formula": "MnFe4Al3", "space_group": "P4/mmm", "property": "plasma frequency and Fermi velocity", "method": {"name": "r²SCAN", "program": "The DFT code and BoltzTraP2 26.3.1", "known_error": "In our tests on 28 metals, its plasma frequencies missed the measured ones by 13% in the median and were mostly too high, most of all in the magnets Fe and FeSn, at 1.7 and 2.6 times the measured."}, "notes": ["BoltzTraP2 interpolated the bands from 497 irreducible k-points. The sums over the Fermi surface are at 300 K, without spin–orbit coupling. The plasma frequency is Drude's, unscreened. All electrons are taken to have one mean free path λ, which isn't calculated. Correlations that make electrons heavier are left out.", "These are the figures of the magnetic order that is given, and can change much with that order.", "The remaining notes are on the crystal's structure and ground state.", "r²SCAN puts the magnetic metals Cr, Fe and Co too low in energy beside many of their compounds, so one that has been made can seem unstable, most of all where that element is among its competing phases.", "r²SCAN can give a metal moments that are too large, or that the real one lacks, and can choose the wrong order."], "caution": "The crystal's structure or ground state is in some doubt; see the notes after the results.", "values": {"plasma_frequency_eV": 2.54, "rms_fermi_velocity_1e5_m_per_s": 2.58, "resistivity_times_mean_free_path_1e-16_ohm_m2": 22.7, "lowest_plasma_frequency_eV": 2.48, "highest_plasma_frequency_eV": 2.57, "resistivity_times_mean_free_path_along_best_axis_1e-16_ohm_m2": 19.9, "resistivity_times_mean_free_path_along_worst_axis_1e-16_ohm_m2": 31.4, "spin_polarisation_of_current_percent": -23}, "structure": {"cell": {"a": 2.636, "c": 14.756}, "sites": [["Mn", "1a", 0, 0, 0], ["Fe", "2h", 0.5, 0.5, 0.1272], ["Fe", "2h", 0.5, 0.5, 0.3749], ["Al", "1b", 0, 0, 0.5], ["Al", "2g", 0, 0, 0.2503]], "relaxed_in": "r²SCAN", "starting_structure": "a calculated one from the Alexandria database"}, "ground_state": {"method": "r²SCAN", "program": "dft", "energy_above_hull_meV_per_atom": 107, "magnetic_order": "ferrimagnetic", "kind_of_order_is_decided_in_this_method": false}, "notes_on_the_results": {"notes": ["The plasma frequency is 2.57 eV in the ab plane and 2.48 along c, with a root mean square of 2.54.", "The resistivity times λ is 19.9 × 10⁻¹⁶ Ω m² in the ab plane and 31.4 along c, with a harmonic mean of 22.7.", "The mean plasma frequency is 1.58 eV for the majority spin and 1.99 eV for the minority spin, which add in squares. In these sums the two spins have 0.18 and 0.29 states per eV and atom, with root-mean-square velocities of 2.57 and 2.58 × 10⁵ m/s. With one relaxation time, the current's spin polarisation is 23%, in favour of the minority spin.", "The remaining notes are on the crystal's structure and ground state.", "The crystal's relaxation moved far from the starting structure.", "The magnetic order is undecided, since most of the net moment is that of Mn spins, alone or in chains or layers, on which the other spins' couplings largely cancel, and no order was obtained that differs only in that these alternate.", "In its magnetic order, a distortion shifts atoms by up to 0.02 Å, which is averaged out in the structure that is given."]}, "run_times": {"this_property": ["r²SCAN single point with band energies, 5 runs (8 atoms, 900 k-points, spin-polarised): from 16 s (bands at 84 k-points) to 28 s (bands at 497 k-points) on 16 vCPUs (AMD EPYC), summing to 1.9 min.", "BoltzTraP2, band interpolation and Boltzmann transport, 3 runs (8 atoms, 11 bands): from 5 s (84 irreducible k-points) to 6 s (497 irreducible k-points) on 4 vCPUs (AMD EPYC), summing to 16 s.", "Together these used 31 vCPU-minutes."]}}